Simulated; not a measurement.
{"material": "amorphous SiO₂/largely crystalline HfO₂ with an oxide layer of 50% Ag and 50% V", "family": "dipole layers between amorphous silica and largely crystalline hafnia", "design": {"dopant": "Ag", "codopant": "V", "share": 50}, "added_cations_1e14_per_cm2": {"Ag": 3.63, "V": 3.63}, "method": "Learned potentials made this structure. NEP89 quenched the two films, and PET-MAD relaxed them, and then, with every mass set to 25 u, melted the middle of the stack at 5000 K, held it at 3200 K for 4.5 ps, cooled it to 1400 K in 9 ps and then to 100 K, and relaxed it. r²SCAN at 500 eV (PAW, Γ point, dipole correction) then relaxed it for up to 12 steps, towards 0.12 eV/Å. Atoms tagged 0 stayed where the potentials put them, and those tagged 2 moved as one body. The undoped stacks' and crystalline oxides' values were calculated beforehand in the DFT code, with the same PAW files. A threshold shift is the vacuum step of a blank, which is the same stack with a layer of HfO₂, less this stack's.", "check_against_measurements": "This method missed its check: for six elements, differences between mean shifts were 0.32 V off, where 0.25 was allowed and predicting no change gives 0.44. That supports a large change's direction, and not its size. The other quantities are unchecked. No measured shift was compared for Ag. No measured shift was compared for V.", "limits": "There is no silicon channel, gate metal or fixed charge, and the layer was put at the interface by hand. The potentials have no explicit long-range electrostatics. PET-MAD's energies favour large dipoles more than r²SCAN's do, so it probably exaggerates differences between layers. The slab's free faces can set its gap. The melt's height is fixed by an assumed volume for each oxide, which the added thickness mostly repeats.", "note": "This is one small glass. Its step scatters from glass to glass by 0.6 to 1.2 V, depending on the layer, so only the mean of many is a prediction. A state's shares are as the DFT code divides it among the atoms, and another division would give other shares.", "zero_of_the_shifts": "The blank only adds HfO₂ to HfO₂, which should shift nothing, yet its vacuum step lies 0.26 ± 0.05 V from that of the stack with no layer, for an unknown cause. So the zero of these shifts is unsure by about that much, and those from the blank were mostly more negative than the measured ones.", "threshold_shift_of_all_cells_V": {"mean": -0.588, "standard_error": 0.077, "cells": 123, "mean_from_the_stack_with_no_layer": -0.32}, "r2SCAN": {"vacuum_step_hafnia_less_silica_eV": -2.149, "slab_gap_eV": 1.904, "highest_filled_state_shares": {"O": 0.43, "Si": 0.02, "Hf": 0.0, "Ag": 0.52, "V": 0.02}, "lowest_empty_state_shares": {"O": 0.27, "Si": 0.01, "Hf": 0.03, "Ag": 0.01, "V": 0.68}, "threshold_shift_V": 1.047, "largest_force_left_eV_per_angstrom": 0.093, "dopants": {"Ag": {"effective_coordination_number": 2.99, "oxygen_bond_angstrom": 2.264, "share_of_its_oxygens_on_Si": 0.23, "share_of_its_oxygens_on_Hf": 0.62}, "V": {"effective_coordination_number": 3.81, "oxygen_bond_angstrom": 1.702, "share_of_its_oxygens_on_Si": 0.25, "share_of_its_oxygens_on_Hf": 0.62}}, "Si_O_Si_bridges": 45, "oxygens_on_one_Si": 6, "O_O_bonds": 0}, "structure_from_the_learned_potentials": {"cell_angstrom": [10.5, 10.5, 29.0], "elements": "O Si O Si O O Si Si O Si O Si O O O O Si O O O O Si Si O O O Si O O O O O Si O O O O Si O O O O Si O O Si Si Si O O O Si O O Si O O O O O O Si Si O O O O O Si Si Si Si O O O O O Hf O Hf O Hf O O O O Hf O O O Hf O O O Hf Hf O O O O O Hf O O O Hf O O O O O Hf Hf Hf Hf Hf Hf O O Hf O O O O Hf Hf O Hf O O Hf O Hf O O O O Hf Hf Hf O O O O O Ag O V V O Ag V Ag O O O O Ag O V O O O O", "tags": "11000111100000111010100001100110101010001001010000001100100111111111110012121112111122121221121111122122122212211212212221221212222211112212121111111111111111111111", "positions_angstrom": [[2.232, 0.089, 13.1], [6.882, 2.004, 11.05], [5.775, 4.204, 5.425], [0.482, 7.724, 6.068], [7.397, 4.171, 7.435], [2.917, 3.715, 9.805], [5.248, 0.063, 10.097], [1.938, 0.448, 14.639], [7.061, 3.376, 11.927], [7.151, 4.893, 5.988], [1.87, 5.605, 8.304], [2.647, 4.184, 8.314], [4.549, 8.046, 6.326], [10.038, 4.964, 7.3], [6.859, 2.498, 9.504], [7.36, 5.222, 10.08], [6.39, 6.49, 9.734], [0.224, 9.252, 5.524], [7.456, 7.742, 9.705], [6.677, 8.81, 7.439], [5.531, 1.144, 11.3], [1.114, 0.074, 5.977], [10.056, 5.0, 5.669], [2.691, 8.866, 8.23], [0.391, 0.531, 7.345], [1.388, 4.642, 11.718], [2.768, 3.839, 11.4], [0.072, 7.45, 7.644], [1.223, 1.496, 5.196], [10.325, 5.901, 9.859], [0.284, 1.43, 11.946], [8.544, 4.627, 5.164], [3.116, 9.853, 9.464], [0.797, 4.043, 5.188], [2.707, 2.287, 11.876], [3.434, 2.932, 5.48], [6.73, 10.237, 9.569], [5.918, 7.465, 6.957], [4.088, 4.281, 7.579], [10.306, 6.548, 5.186], [4.288, 6.4, 13.657], [8.363, 1.619, 7.53], [0.286, 5.98, 8.324], [9.267, 3.325, 10.603], [2.669, 10.062, 6.03], [8.188, 4.413, 11.214], [9.507, 0.617, 8.152], [7.537, 9.067, 8.785], [5.611, 6.534, 8.25], [2.092, 7.518, 6.016], [8.942, 9.605, 8.257], [4.738, 3.371, 6.382], [8.188, 1.13, 11.471], [10.007, 1.11, 9.569], [7.131, 2.637, 7.92], [1.788, 3.089, 7.442], [9.219, 5.295, 12.112], [5.706, 2.26, 7.153], [6.842, 6.506, 6.02], [6.616, 5.579, 13.019], [4.143, 0.573, 8.979], [9.584, 1.772, 10.944], [5.08, 5.765, 12.398], [5.314, 6.534, 10.964], [4.148, 4.451, 12.027], [4.317, 9.257, 10.474], [1.96, 9.586, 15.54], [1.984, 0.006, 10.436], [1.822, 0.938, 11.773], [0.203, 5.801, 11.468], [1.808, 2.898, 5.804], [3.081, 8.616, 6.664], [0.256, 9.688, 18.868], [1.972, 9.116, 23.832], [8.712, 0.199, 20.235], [5.472, 9.114, 23.828], [5.505, 0.103, 20.24], [0.24, 8.051, 19.879], [6.552, 6.668, 15.507], [3.722, 2.717, 23.394], [7.124, 10.498, 18.279], [3.092, 2.715, 20.118], [8.706, 7.907, 20.07], [8.107, 4.48, 15.37], [3.725, 4.186, 22.003], [7.224, 4.185, 22.012], [5.331, 4.074, 18.029], [1.98, 6.673, 23.776], [1.076, 2.791, 19.586], [0.221, 4.189, 22.015], [7.221, 2.712, 23.398], [8.232, 1.967, 15.216], [4.274, 5.88, 17.779], [8.971, 6.672, 23.783], [3.69, 6.681, 19.579], [10.354, 1.107, 19.209], [1.533, 1.178, 17.566], [2.492, 6.767, 15.827], [2.308, 4.985, 20.111], [1.975, 3.865, 23.824], [7.226, 1.46, 21.812], [7.084, 9.136, 19.631], [3.73, 6.714, 21.818], [0.214, 1.463, 21.817], [9.041, 6.854, 14.564], [5.474, 5.303, 22.3], [0.219, 9.435, 22.018], [7.225, 6.713, 21.821], [2.296, 0.625, 20.164], [3.72, 9.434, 22.011], [8.97, 3.864, 23.832], [8.407, 3.231, 17.075], [0.242, 4.63, 19.237], [3.723, 7.965, 23.404], [3.635, 9.677, 19.56], [0.222, 7.968, 23.411], [8.972, 5.304, 22.308], [5.038, 8.194, 19.859], [5.473, 1.42, 23.764], [7.222, 7.965, 23.408], [3.721, 1.459, 21.812], [2.282, 8.187, 20.29], [7.224, 9.432, 22.013], [5.473, 6.67, 23.777], [4.621, 6.117, 15.631], [0.22, 2.716, 23.402], [3.981, 0.307, 17.843], [5.473, 0.048, 22.295], [0.224, 6.715, 21.826], [8.97, 9.116, 23.836], [1.97, 0.052, 22.3], [5.469, 3.862, 23.824], [7.391, 6.162, 19.574], [3.039, 8.308, 18.055], [10.124, 4.257, 17.426], [9.081, 5.211, 20.205], [1.97, 1.424, 23.768], [8.97, 0.052, 22.301], [6.952, 1.612, 19.462], [1.975, 5.305, 22.302], [3.075, 1.427, 15.325], [8.968, 1.421, 23.775], [8.741, 2.592, 19.175], [6.961, 7.594, 18.314], [6.559, 2.463, 17.604], [10.365, 6.429, 16.345], [3.378, 3.001, 18.025], [7.716, 5.883, 14.495], [2.944, 8.355, 16.335], [5.456, 5.499, 20.089], [6.261, 3.068, 14.324], [3.035, 1.514, 17.11], [1.499, 7.009, 13.936], [5.061, 4.216, 15.96], [0.65, 7.173, 12.08], [9.585, 1.364, 17.253], [9.009, 9.782, 15.414], [7.903, 8.439, 16.589], [7.261, 4.819, 18.081], [9.444, 0.838, 15.586], [5.143, 2.822, 19.761], [0.496, 1.158, 14.777], [0.548, 6.561, 18.633], [4.507, 8.348, 15.868]]}, "structure_after_r2SCAN": {"cell_angstrom": [10.5, 10.5, 29.0], "elements": "O Si O Si O O Si Si O Si O Si O O O O Si O O O O Si Si O O O Si O O O O O Si O O O O Si O O O O Si O O Si Si Si O O O Si O O Si O O O O O O Si Si O O O O O Si Si Si Si O O O O O Hf O Hf O Hf O O O O Hf O O O Hf O O O Hf Hf O O O O O Hf O O O Hf O O O O O Hf Hf Hf Hf Hf Hf O O Hf O O O O Hf Hf O Hf O O Hf O Hf O O O O Hf Hf Hf O O O O O Ag O V V O Ag V Ag O O O O Ag O V O O O O", "tags": "11000111100000111010100001100110101010001001010000001100100111111111110012121112111122121221121111122122122212211212212221221212222211112212121111111111111111111111", "positions_angstrom": [[2.048, 0.202, 13.133], [6.842, 2.065, 11.058], [5.775, 4.204, 5.425], [0.482, 7.724, 6.068], [7.397, 4.171, 7.435], [2.896, 3.738, 9.815], [5.246, 0.086, 10.086], [1.625, 0.777, 14.58], [7.01, 3.448, 11.926], [7.151, 4.893, 5.988], [1.87, 5.605, 8.304], [2.647, 4.184, 8.314], [4.549, 8.046, 6.326], [10.038, 4.964, 7.3], [6.84, 2.52, 9.501], [7.293, 5.257, 10.088], [6.351, 6.524, 9.726], [0.224, 9.252, 5.524], [7.434, 7.757, 9.719], [6.677, 8.81, 7.439], [5.509, 1.175, 11.283], [1.114, 0.074, 5.977], [10.056, 5.0, 5.669], [2.691, 8.866, 8.23], [0.391, 0.531, 7.345], [1.316, 4.682, 11.706], [2.702, 3.89, 11.4], [0.072, 7.45, 7.644], [1.223, 1.496, 5.196], [10.272, 5.89, 9.832], [0.264, 1.546, 11.882], [8.544, 4.627, 5.164], [3.114, 9.869, 9.46], [0.797, 4.043, 5.188], [2.688, 2.34, 11.884], [3.434, 2.932, 5.48], [6.726, 10.244, 9.56], [5.918, 7.465, 6.957], [4.088, 4.281, 7.579], [10.306, 6.548, 5.186], [4.061, 6.684, 13.481], [8.363, 1.619, 7.53], [0.286, 5.98, 8.324], [9.207, 3.378, 10.563], [2.669, 10.062, 6.03], [8.143, 4.456, 11.199], [9.507, 0.617, 8.152], [7.537, 9.067, 8.785], [5.611, 6.534, 8.25], [2.092, 7.518, 6.016], [8.942, 9.605, 8.257], [4.738, 3.371, 6.382], [8.156, 1.203, 11.487], [9.973, 1.13, 9.568], [7.131, 2.637, 7.92], [1.788, 3.089, 7.442], [9.162, 5.344, 12.097], [5.706, 2.26, 7.153], [6.842, 6.506, 6.02], [6.423, 5.777, 12.964], [4.137, 0.584, 8.963], [9.537, 1.833, 10.914], [4.902, 5.934, 12.319], [5.188, 6.608, 10.863], [4.045, 4.555, 12.053], [4.309, 9.286, 10.476], [1.539, 9.992, 15.59], [1.987, 0.04, 10.439], [1.781, 1.007, 11.741], [0.134, 5.833, 11.436], [1.808, 2.898, 5.804], [3.081, 8.616, 6.664], [-0.073, 10.215, 18.742], [1.635, 9.669, 23.69], [8.375, 0.723, 20.097], [5.135, 9.667, 23.685], [5.175, 0.643, 20.108], [-0.096, 8.585, 19.749], [6.24, 7.148, 15.337], [3.386, 3.27, 23.252], [6.782, 11.0, 18.148], [2.769, 3.243, 19.961], [8.373, 8.423, 19.918], [7.822, 4.956, 15.336], [3.388, 4.739, 21.861], [6.887, 4.738, 21.87], [5.028, 4.562, 17.877], [1.644, 7.226, 23.634], [0.762, 3.334, 19.454], [-0.115, 4.742, 21.873], [6.885, 3.265, 23.256], [7.978, 2.468, 15.055], [4.016, 6.378, 17.641], [8.635, 7.225, 23.641], [3.388, 7.191, 19.425], [10.048, 1.636, 19.074], [1.203, 1.713, 17.443], [2.195, 7.142, 15.76], [1.99, 5.538, 19.959], [1.639, 4.418, 23.681], [6.889, 2.013, 21.67], [6.744, 9.643, 19.494], [3.394, 7.267, 21.675], [-0.122, 2.016, 21.675], [8.758, 7.271, 14.358], [5.138, 5.856, 22.158], [-0.117, 9.988, 21.876], [6.888, 7.266, 21.679], [1.953, 1.149, 20.031], [3.384, 9.987, 21.869], [8.633, 4.417, 23.689], [8.128, 3.7, 16.959], [-0.076, 5.173, 19.1], [3.387, 8.518, 23.262], [3.3, 10.186, 19.443], [-0.115, 8.521, 23.269], [8.635, 5.858, 22.165], [4.721, 8.726, 19.754], [5.137, 1.974, 23.622], [6.886, 8.518, 23.266], [3.384, 2.013, 21.67], [1.954, 8.71, 20.146], [6.888, 9.985, 21.871], [5.137, 7.223, 23.635], [4.314, 6.561, 15.464], [-0.116, 3.27, 23.26], [3.644, 0.821, 17.741], [5.136, 0.601, 22.152], [-0.113, 7.268, 21.684], [8.633, 9.669, 23.694], [1.634, 0.605, 22.158], [5.133, 4.415, 23.682], [7.057, 6.672, 19.431], [2.793, 8.766, 17.948], [9.823, 4.746, 17.317], [8.761, 5.744, 20.068], [1.634, 1.978, 23.626], [8.634, 0.605, 22.159], [6.631, 2.116, 19.326], [1.638, 5.858, 22.159], [2.749, 1.809, 15.204], [8.632, 1.974, 23.632], [8.433, 3.091, 19.055], [6.62, 8.099, 18.171], [6.266, 2.957, 17.467], [9.894, 7.102, 16.29], [3.058, 3.512, 17.876], [7.428, 6.308, 14.408], [2.606, 8.752, 16.231], [5.129, 6.029, 19.975], [5.935, 3.408, 14.265], [2.709, 2.011, 16.975], [1.25, 7.271, 13.872], [4.744, 4.671, 15.826], [0.566, 7.244, 11.967], [9.26, 1.822, 17.118], [8.6, 10.269, 15.223], [7.589, 8.957, 16.481], [6.95, 5.309, 17.973], [9.131, 1.294, 15.438], [4.819, 3.348, 19.624], [0.196, 1.532, 14.622], [0.205, 7.111, 18.475], [4.129, 8.804, 15.644]]}, "run_times": ["melt and quench of 2 cells with the learned potential PET-MAD, 64 runs (164 atoms): 2,254 to 5,257 s each on 4 vCPUs (AMD EPYC, Intel Xeon).", "r²SCAN relaxation, 126 runs (164 atoms): 85 to 1,202 s each on 16 vCPUs (AMD EPYC, Intel Xeon).", "HSE06 single point, 4 runs (164 atoms): 884 to 1,703 s each on 16 vCPUs (Intel Xeon)."]}